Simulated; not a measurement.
{"material": "amorphous Al₀.₅La₀.₅O₀.₉₁N₀.₃₉ on GaN", "family": "amorphous insulators on GaN and silicon carbide", "design": {"channel": "GaN", "host": "Al", "guest": "La", "share": 0.5, "nitrogen": 0.3}, "what": "one periodic stack of amorphous Al₀.₅La₀.₅O₀.₉₁N₀.₃₉ and GaN(0001), with two interfaces", "formula": "Al25Ga120La25H18N142O51", "method": "Quenched from the melt with the learned potential PET-MAD, and partly relaxed in r²SCAN with the channel's inner planes held. The barriers use this stack's line-up, HSE06 edges for the channel, and dielectric-dependent PBE0 edges for the vibrating glass. The channel is two mirrored halves, whose backs are capped with hydrogen and face each other across a gap.", "check_against_measurements": {"summary": "Barriers for holes were compared with 18 photoemission values from three groups, mostly of simple oxides on GaN. A change of insulator within one group's values was 0.63 eV off, against 1.03 eV for predicting no change, but among the metal oxides alone it was hardly better than predicting no change. Barriers for electrons failed the same check (1.6 eV off, no better than no change), and oxynitrides, the interface's own dipole and the other properties are unchecked.", "properties": {"barrier for holes": {"bar": "missed, with an error in a change of 0.63 eV, where 0.5 was allowed and predicting no change gives 1.03", "least_change_taken_as_resolved": "0.65 eV"}}, "failed": {"barrier for electrons": "an error in a change of 1.63 eV, against a bar of 0.50 and 1.60 for predicting no change"}}, "known_limit": "Against 12 measured cases on GaN and SiC, ten of this method's conduction edges were within about 0.8 eV, as often high as low. MgO's was about 3 eV too low, and that of an oxide of Al and Ti 1.5 eV too high. So a change in the barrier for electrons between insulators was no better than predicting none.", "caveats": ["By our own rule, a cell is partly crystallised if its cations' strongest Bragg peak is over half a perfect crystal's. Glassy ones have 0.15 to 0.4 of it, and some lie between.", "The hybrid's gaps of these glasses can miss those of real films by about 2 eV either way. Silica's is 9.9 eV against a measured 8.9 (Afanas'ev and Stesmans, 2000), and MgO's barriers on GaN are 2.3 eV for holes and 0.1 for electrons, against a measured 1.2 and 2.8 (Supardan and colleagues, 2019)."], "against_photoemission": "This very pair wasn't compared. In the check's Al₂O₃ on GaN, the insulator's conduction edge over the channel's valence edge is 0.13 eV above the median of 3 series of measurements (whose values span 0.8 eV), and the barrier for holes is within 0.1 eV of the median of 2 series of measurements (whose values span 0.8 eV). In the check's Al₀.₆₄Ti₀.₃₆O₁.₆₈ on GaN, the insulator's conduction edge over the channel's valence edge is 1.55 eV above one group's measured value, and the barrier for holes is 0.66 eV above one group's measured value. In the check's La₂O₃ on GaN, the barrier for holes is 0.97 eV below one group's measured value. Nitrogen moves the valence edge, and this design may miss by another amount.", "quench_ps": 13.8, "partly_crystallised": false, "strongest_bragg_peak_of_the_cations": 0.17, "barriers_ev": {"electrons": 1.49, "holes": -0.411}, "r2scan_gap_at_one_k_point_ev": 1.593, "largest_force_left_ev_angstrom": 0.114, "structure_from_learned_potential": {"lattice_angstrom": [[9.567, 5.524, 0.0], [-9.567, 5.524, 0.0], [0.0, 0.0, 47.992]], "sites_fractional": [["Ga", 0.0029, 0.4998, 0.5785], ["Ga", 0.153, 0.8212, 0.585], ["Ga", 0.0043, 0.0054, 0.5821], ["Ga", 0.167, 0.3379, 0.5879], ["Ga", 0.3482, 0.6833, 0.5895], ["Ga", 0.3324, 0.1696, 0.5854], ["Ga", 0.5003, 0.5035, 0.5761], ["Ga", 0.6759, 0.84, 0.5829], ["Ga", 0.5139, 0.0067, 0.5835], ["Ga", 0.6685, 0.3338, 0.5868], ["Ga", 0.8355, 0.668, 0.5895], ["Ga", 0.8352, 0.1775, 0.5842], ["N", 0.174, 0.6664, 0.5718], ["N", 0.3334, 0.9966, 0.5741], ["N", 0.1713, 0.1751, 0.5711], ["N", 0.334, 0.5078, 0.573], ["N", 0.5082, 0.8384, 0.5706], ["N", 0.5013, 0.3349, 0.5713], ["N", 0.6714, 0.6694, 0.5712], ["N", 0.8374, 0.0104, 0.5707], ["N", 0.6689, 0.1747, 0.5699], ["N", 0.8349, 0.5029, 0.573], ["N", 0.9951, 0.8308, 0.5708], ["N", 0.0058, 0.3362, 0.5697], ["Ga", 0.1695, 0.6682, 0.5304], ["Ga", 0.3332, 0.9992, 0.5315], ["Ga", 0.1676, 0.1685, 0.5306], ["Ga", 0.33, 0.5009, 0.5307], ["Ga", 0.5004, 0.8333, 0.5303], ["Ga", 0.5, 0.3311, 0.5298], ["Ga", 0.6699, 0.6692, 0.5297], ["Ga", 0.834, 0.002, 0.5301], ["Ga", 0.6671, 0.1677, 0.5299], ["Ga", 0.8318, 0.5006, 0.5308], ["Ga", 0.9991, 0.8323, 0.5305], ["Ga", 0.0007, 0.3321, 0.5295], ["N", 0.0, 0.5, 0.5172], ["N", 0.1667, 0.8333, 0.5172], ["N", 0.0, 0.0, 0.5172], ["N", 0.1667, 0.3333, 0.5172], ["N", 0.3333, 0.6667, 0.5172], ["N", 0.3333, 0.1667, 0.5172], ["N", 0.5, 0.5, 0.5172], ["N", 0.6667, 0.8333, 0.5172], ["N", 0.5, 0.0, 0.5172], ["N", 0.6667, 0.3333, 0.5172], ["N", 0.8333, 0.6667, 0.5172], ["N", 0.8333, 0.1667, 0.5172], ["Ga", 0.0, 0.5, 0.4764], ["Ga", 0.1667, 0.8333, 0.4764], ["Ga", 0.0, 0.0, 0.4764], ["Ga", 0.1667, 0.3333, 0.4764], ["Ga", 0.3333, 0.6667, 0.4764], ["Ga", 0.3333, 0.1667, 0.4764], ["Ga", 0.5, 0.5, 0.4764], ["Ga", 0.6667, 0.8333, 0.4764], ["Ga", 0.5, 0.0, 0.4764], ["Ga", 0.6667, 0.3333, 0.4764], ["Ga", 0.8333, 0.6667, 0.4764], ["Ga", 0.8333, 0.1667, 0.4764], ["N", 0.1667, 0.6667, 0.4631], ["N", 0.3333, 1.0, 0.4631], ["N", 0.1667, 0.1667, 0.4631], ["N", 0.3333, 0.5, 0.4631], ["N", 0.5, 0.8333, 0.4631], ["N", 0.5, 0.3333, 0.4631], ["N", 0.6667, 0.6667, 0.4631], ["N", 0.8333, 1.0, 0.4631], ["N", 0.6667, 0.1667, 0.4631], ["N", 0.8333, 0.5, 0.4631], ["N", 0.0, 0.8333, 0.4631], ["N", 1.0, 0.3333, 0.4631], ["Ga", 0.1667, 0.6667, 0.4223], ["Ga", 0.3333, 1.0, 0.4223], ["Ga", 0.1667, 0.1667, 0.4223], ["Ga", 0.3333, 0.5, 0.4223], ["Ga", 0.5, 0.8333, 0.4223], ["Ga", 0.5, 0.3333, 0.4223], ["Ga", 0.6667, 0.6667, 0.4223], ["Ga", 0.8333, 1.0, 0.4223], ["Ga", 0.6667, 0.1667, 0.4223], ["Ga", 0.8333, 0.5, 0.4223], ["Ga", 0.0, 0.8333, 0.4223], ["Ga", 1.0, 0.3333, 0.4223], ["N", 0.0, 0.5, 0.4089], ["N", 0.1667, 0.8333, 0.4089], ["N", 0.0, 0.0, 0.4089], ["N", 0.1667, 0.3333, 0.4089], ["N", 0.3333, 0.6667, 0.4089], ["N", 0.3333, 0.1667, 0.4089], ["N", 0.5, 0.5, 0.4089], ["N", 0.6667, 0.8333, 0.4089], ["N", 0.5, 0.0, 0.4089], ["N", 0.6667, 0.3333, 0.4089], ["N", 0.8333, 0.6667, 0.4089], ["N", 0.8333, 0.1667, 0.4089], ["Ga", 0.0, 0.5, 0.3682], ["Ga", 0.1667, 0.8333, 0.3682], ["Ga", 0.0, 0.0, 0.3682], ["Ga", 0.1667, 0.3333, 0.3682], ["Ga", 0.3333, 0.6667, 0.3682], ["Ga", 0.3333, 0.1667, 0.3682], ["Ga", 0.5, 0.5, 0.3682], ["Ga", 0.6667, 0.8333, 0.3682], ["Ga", 0.5, 0.0, 0.3682], ["Ga", 0.6667, 0.3333, 0.3682], ["Ga", 0.8333, 0.6667, 0.3682], ["Ga", 0.8333, 0.1667, 0.3682], ["N", 0.1667, 0.6667, 0.3548], ["N", 0.3333, 1.0, 0.3548], ["N", 0.1667, 0.1667, 0.3548], ["N", 0.3333, 0.5, 0.3548], ["N", 0.5, 0.8333, 0.3548], ["N", 0.5, 0.3333, 0.3548], ["N", 0.6667, 0.6667, 0.3548], ["N", 0.8333, 1.0, 0.3548], ["N", 0.6667, 0.1667, 0.3548], ["N", 0.8333, 0.5, 0.3548], ["N", 0.0, 0.8333, 0.3548], ["N", 1.0, 0.3333, 0.3548], ["H", 0.3333, 1.0, 0.3336], ["H", 0.1667, 0.1667, 0.3336], ["H", 0.3333, 0.5, 0.3336], ["H", 0.5, 0.8333, 0.3336], ["H", 0.6667, 0.6667, 0.3336], ["H", 0.6667, 0.1667, 0.3336], ["H", 0.8333, 0.5, 0.3336], ["H", 0.0, 0.8333, 0.3336], ["H", 1.0, 0.3333, 0.3336], ["Ga", 0.9984, 0.4991, 0.9985], ["Ga", 0.16, 0.8357, 0.9951], ["Ga", 0.9955, 0.9999, 0.0003], ["Ga", 0.1612, 0.333, 0.9962], ["Ga", 0.3294, 0.6705, 0.0014], ["Ga", 0.3326, 0.1689, 0.997], ["Ga", 0.4965, 0.4985, 0.0081], ["Ga", 0.661, 0.8316, 0.0027], ["Ga", 0.4977, 0.0013, 0.0016], ["Ga", 0.6632, 0.3343, 1.0], ["Ga", 0.8349, 0.6635, 0.0035], ["Ga", 0.8297, 0.1693, 0.0005], ["N", 0.1604, 0.6685, 0.0125], ["N", 0.3294, 0.0017, 0.0121], ["N", 0.165, 0.1692, 0.0114], ["N", 0.3287, 0.4998, 0.0123], ["N", 0.497, 0.8348, 0.0147], ["N", 0.4961, 0.3318, 0.0139], ["N", 0.6651, 0.6653, 0.0144], ["N", 0.83, 0.0007, 0.0141], ["N", 0.6624, 0.1674, 0.0141], ["N", 0.8319, 0.495, 0.0148], ["N", 0.9993, 0.8358, 0.0132], ["N", 0.9995, 0.3341, 0.0127], ["Ga", 0.1643, 0.6674, 0.0533], ["Ga", 0.3318, 0.9997, 0.0531], ["Ga", 0.1671, 0.1677, 0.0529], ["Ga", 0.3299, 0.4994, 0.0546], ["Ga", 0.4995, 0.8341, 0.055], ["Ga", 0.4995, 0.3303, 0.0549], ["Ga", 0.6682, 0.668, 0.0557], ["Ga", 0.834, 0.0011, 0.0545], ["Ga", 0.6664, 0.1666, 0.0544], ["Ga", 0.8337, 0.4982, 0.0546], ["Ga", 0.0021, 0.8349, 0.0539], ["Ga", 0.0003, 0.3339, 0.0535], ["N", 0.0, 0.5, 0.0675], ["N", 0.1667, 0.8333, 0.0675], ["N", 0.0, 0.0, 0.0675], ["N", 0.1667, 0.3333, 0.0675], ["N", 0.3333, 0.6667, 0.0675], ["N", 0.3333, 0.1667, 0.0675], ["N", 0.5, 0.5, 0.0675], ["N", 0.6667, 0.8333, 0.0675], ["N", 0.5, 0.0, 0.0675], ["N", 0.6667, 0.3333, 0.0675], ["N", 0.8333, 0.6667, 0.0675], ["N", 0.8333, 0.1667, 0.0675], ["Ga", 0.0, 0.5, 0.1082], ["Ga", 0.1667, 0.8333, 0.1082], ["Ga", 0.0, 0.0, 0.1082], ["Ga", 0.1667, 0.3333, 0.1082], ["Ga", 0.3333, 0.6667, 0.1082], ["Ga", 0.3333, 0.1667, 0.1082], ["Ga", 0.5, 0.5, 0.1082], ["Ga", 0.6667, 0.8333, 0.1082], ["Ga", 0.5, 0.0, 0.1082], ["Ga", 0.6667, 0.3333, 0.1082], ["Ga", 0.8333, 0.6667, 0.1082], ["Ga", 0.8333, 0.1667, 0.1082], ["N", 0.1667, 0.6667, 0.1216], ["N", 0.3333, 1.0, 0.1216], ["N", 0.1667, 0.1667, 0.1216], ["N", 0.3333, 0.5, 0.1216], ["N", 0.5, 0.8333, 0.1216], ["N", 0.5, 0.3333, 0.1216], ["N", 0.6667, 0.6667, 0.1216], ["N", 0.8333, 1.0, 0.1216], ["N", 0.6667, 0.1667, 0.1216], ["N", 0.8333, 0.5, 0.1216], ["N", 0.0, 0.8333, 0.1216], ["N", 1.0, 0.3333, 0.1216], ["Ga", 0.1667, 0.6667, 0.1623], ["Ga", 0.3333, 1.0, 0.1623], ["Ga", 0.1667, 0.1667, 0.1623], ["Ga", 0.3333, 0.5, 0.1623], ["Ga", 0.5, 0.8333, 0.1623], ["Ga", 0.5, 0.3333, 0.1623], ["Ga", 0.6667, 0.6667, 0.1623], ["Ga", 0.8333, 1.0, 0.1623], ["Ga", 0.6667, 0.1667, 0.1623], ["Ga", 0.8333, 0.5, 0.1623], ["Ga", 0.0, 0.8333, 0.1623], ["Ga", 1.0, 0.3333, 0.1623], ["N", 0.0, 0.5, 0.1757], ["N", 0.1667, 0.8333, 0.1757], ["N", 0.0, 0.0, 0.1757], ["N", 0.1667, 0.3333, 0.1757], ["N", 0.3333, 0.6667, 0.1757], ["N", 0.3333, 0.1667, 0.1757], ["N", 0.5, 0.5, 0.1757], ["N", 0.6667, 0.8333, 0.1757], ["N", 0.5, 0.0, 0.1757], ["N", 0.6667, 0.3333, 0.1757], ["N", 0.8333, 0.6667, 0.1757], ["N", 0.8333, 0.1667, 0.1757], ["Ga", 0.0, 0.5, 0.2165], ["Ga", 0.1667, 0.8333, 0.2165], ["Ga", 0.0, 0.0, 0.2165], ["Ga", 0.1667, 0.3333, 0.2165], ["Ga", 0.3333, 0.6667, 0.2165], ["Ga", 0.3333, 0.1667, 0.2165], ["Ga", 0.5, 0.5, 0.2165], ["Ga", 0.6667, 0.8333, 0.2165], ["Ga", 0.5, 0.0, 0.2165], ["Ga", 0.6667, 0.3333, 0.2165], ["Ga", 0.8333, 0.6667, 0.2165], ["Ga", 0.8333, 0.1667, 0.2165], ["N", 0.1667, 0.6667, 0.2298], ["N", 0.3333, 1.0, 0.2298], ["N", 0.1667, 0.1667, 0.2298], ["N", 0.3333, 0.5, 0.2298], ["N", 0.5, 0.8333, 0.2298], ["N", 0.5, 0.3333, 0.2298], ["N", 0.6667, 0.6667, 0.2298], ["N", 0.8333, 1.0, 0.2298], ["N", 0.6667, 0.1667, 0.2298], ["N", 0.8333, 0.5, 0.2298], ["N", 0.0, 0.8333, 0.2298], ["N", 1.0, 0.3333, 0.2298], ["H", 0.3333, 1.0, 0.2511], ["H", 0.1667, 0.1667, 0.2511], ["H", 0.3333, 0.5, 0.2511], ["H", 0.5, 0.8333, 0.2511], ["H", 0.6667, 0.6667, 0.2511], ["H", 0.6667, 0.1667, 0.2511], ["H", 0.8333, 0.5, 0.2511], ["H", 0.0, 0.8333, 0.2511], ["H", 1.0, 0.3333, 0.2511], ["N", 0.8124, 0.6718, 0.6284], ["O", 0.3661, 0.3965, 0.6696], ["La", 0.1012, 0.9187, 0.7968], ["N", 0.4548, 0.9621, 0.7745], ["O", 0.6613, 0.1828, 0.9124], ["O", 0.6877, 0.4352, 0.6815], ["Al", 0.5698, 0.8806, 0.6374], ["O", 0.9107, 0.9941, 0.8524], ["O", 0.7243, 0.742, 0.8829], ["O", 0.9656, 0.9951, 0.9614], ["Al", 0.8844, 0.9476, 0.8892], ["N", 0.9055, 0.2631, 0.8518], ["Al", 0.3162, 0.9578, 0.6999], ["O", 0.1349, 0.7978, 0.7637], ["O", 0.6039, 0.6722, 0.8336], ["Al", 0.6753, 0.7245, 0.7997], ["Al", 0.8546, 0.8521, 0.6363], ["O", 0.3229, 0.1623, 0.6237], ["Al", 0.3069, 0.9015, 0.7499], ["La", 0.8774, 0.7157, 0.8528], ["La", 0.7262, 0.3273, 0.8607], ["La", 0.3279, 0.9618, 0.6375], ["O", 0.977, 0.8644, 0.9021], ["O", 0.4495, 0.4256, 0.7301], ["La", 0.98, 0.305, 0.9262], ["N", 0.1461, 0.3457, 0.6265], ["O", 0.2735, 0.512, 0.7066], ["N", 0.3391, 0.8212, 0.7183], ["La", 0.718, 0.0422, 0.8273], ["Al", 0.3182, 0.3787, 0.7049], ["O", 0.5421, 0.5527, 0.9183], ["La", 0.6879, 0.2285, 0.661], ["N", 0.395, 0.7373, 0.6277], ["N", 0.1781, 0.8542, 0.9557], ["O", 0.6467, 0.862, 0.7907], ["N", 0.6174, 0.5639, 0.7791], ["La", 0.7596, 0.7184, 0.9322], ["O", 0.8265, 0.5317, 0.914], ["Al", 0.0105, 0.1835, 0.8618], ["Al", 0.2773, 0.5538, 0.791], ["N", 0.5097, 0.3986, 0.868], ["O", 0.8542, 0.754, 0.8037], ["N", 0.8054, 0.15, 0.9611], ["Al", 0.9807, 0.3186, 0.6413], ["O", 0.4687, 0.0659, 0.681], ["La", 0.6458, 0.3804, 0.7346], ["O", 0.8317, 0.0314, 0.7161], ["N", 0.354, 0.6974, 0.8166], ["N", 0.0877, 0.54, 0.739], ["Al", 0.5603, 0.5824, 0.879], ["Al", 0.3245, 0.3724, 0.8726], ["O", 0.7766, 0.9472, 0.9174], ["Al", 0.4633, 0.8065, 0.7856], ["La", 0.4766, 0.3706, 0.8152], ["La", 0.0293, 0.9654, 0.7188], ["La", 0.588, 0.4823, 0.6474], ["O", 0.639, 0.9403, 0.6717], ["Al", 0.8222, 0.4838, 0.9498], ["N", 0.3087, 0.4037, 0.7875], ["Al", 0.4722, 0.7146, 0.845], ["O", 0.1847, 0.2788, 0.8486], ["N", 0.3849, 0.5722, 0.8725], ["Al", 0.808, 0.9923, 0.9536], ["La", 0.9741, 0.6745, 0.6659], ["O", 0.9771, 0.4854, 0.9591], ["Al", 0.0092, 0.6514, 0.7425], ["La", 0.6096, 0.9976, 0.7234], ["La", 0.1417, 0.5444, 0.8504], ["La", 0.3498, 0.9712, 0.8559], ["Al", 0.9817, 0.4445, 0.7699], ["N", 0.907, 0.9049, 0.6724], ["O", 0.6345, 0.3336, 0.6242], ["O", 0.5445, 0.2697, 0.7776], ["La", 0.4983, 0.3067, 0.9187], ["O", 0.9151, 0.1757, 0.6662], ["O", 0.3454, 0.0737, 0.8966], ["N", 0.5843, 0.1556, 0.8307], ["N", 0.3926, 0.6545, 0.7602], ["La", 0.9848, 0.3123, 0.7121], ["O", 0.157, 0.3551, 0.958], ["Al", 0.2748, 0.6376, 0.7299], ["O", 0.3412, 0.7984, 0.9154], ["O", 0.9591, 0.7219, 0.7157], ["La", 0.57, 0.9415, 0.9035], ["O", 0.047, 0.0396, 0.7702], ["O", 0.6705, 0.8291, 0.9645], ["O", 0.9312, 0.2674, 0.7642], ["O", 0.7014, 0.8556, 0.622], ["O", 0.3197, 0.0812, 0.8136], ["O", 0.1127, 0.5116, 0.9014], ["O", 0.2835, 0.3183, 0.9076], ["O", 0.3449, 0.2012, 0.9593], ["La", 0.0769, 0.2359, 0.793], ["La", 0.1645, 0.0709, 0.9285], ["Al", 0.4848, 0.1133, 0.7963], ["O", 0.1252, 0.7796, 0.6227], ["Al", 0.6562, 0.1688, 0.9499], ["N", 0.5443, 0.8977, 0.858], ["O", 0.8346, 0.633, 0.9662], ["O", 0.1545, 0.2195, 0.7054], ["O", 0.7256, 0.2307, 0.7146], ["N", 0.6616, 0.3292, 0.9606], ["Al", 0.8188, 0.0007, 0.6795], ["Al", 0.3377, 0.8488, 0.9505], ["Al", 0.4496, 0.5151, 0.7609], ["O", 0.5012, 0.0044, 0.9602], ["O", 0.007, 0.1341, 0.8973], ["O", 0.7634, 0.4999, 0.8264], ["O", 0.0946, 0.4756, 0.7993], ["N", 0.1023, 0.7399, 0.8585], ["N", 0.011, 0.4642, 0.6649], ["Al", 0.78, 0.5663, 0.7916], ["O", 0.1798, 0.9186, 0.6766], ["N", 0.8647, 0.5195, 0.7658], ["La", 0.1491, 0.1581, 0.6531], ["O", 0.3435, 0.7009, 0.964], ["La", 0.0832, 0.7084, 0.9117], ["La", 0.3256, 0.549, 0.9262], ["La", 0.2606, 0.5507, 0.6575], ["O", 0.8397, 0.2547, 0.6184], ["O", 0.5608, 0.025, 0.6222], ["O", 0.9978, 0.9952, 0.6197], ["O", 0.2856, 0.0284, 0.7306]]}, "structure_after_r2scan": {"lattice_angstrom": [[9.567, 5.524, 0.0], [-9.567, 5.524, 0.0], [0.0, 0.0, 47.992]], "sites_fractional": [["Ga", 0.0022, 0.4971, 0.5799], ["Ga", 0.1536, 0.8191, 0.5851], ["Ga", 0.0042, 0.0032, 0.5823], ["Ga", 0.166, 0.3351, 0.5879], ["Ga", 0.3478, 0.6802, 0.5896], ["Ga", 0.3319, 0.1672, 0.5856], ["Ga", 0.5009, 0.5021, 0.5764], ["Ga", 0.6757, 0.8384, 0.5832], ["Ga", 0.5138, 0.0044, 0.5838], ["Ga", 0.6684, 0.3317, 0.5873], ["Ga", 0.8356, 0.6664, 0.5897], ["Ga", 0.8355, 0.1763, 0.5843], ["N", 0.1732, 0.6636, 0.5718], ["N", 0.3338, 0.9948, 0.5739], ["N", 0.171, 0.1726, 0.571], ["N", 0.334, 0.5051, 0.5728], ["N", 0.5083, 0.8369, 0.5705], ["N", 0.501, 0.3331, 0.5713], ["N", 0.6715, 0.6685, 0.571], ["N", 0.8374, 0.009, 0.5707], ["N", 0.6686, 0.1727, 0.57], ["N", 0.8346, 0.5006, 0.573], ["N", 0.9962, 0.8295, 0.5707], ["N", 0.0054, 0.3346, 0.5696], ["Ga", 0.169, 0.6673, 0.5308], ["Ga", 0.3332, 0.9989, 0.5319], ["Ga", 0.1675, 0.1683, 0.5309], ["Ga", 0.33, 0.5007, 0.5311], ["Ga", 0.5005, 0.8334, 0.5306], ["Ga", 0.5, 0.3308, 0.5302], ["Ga", 0.6699, 0.6692, 0.53], ["Ga", 0.834, 0.0021, 0.5305], ["Ga", 0.667, 0.1676, 0.5303], ["Ga", 0.8322, 0.5005, 0.5314], ["Ga", 0.9992, 0.8321, 0.5308], ["Ga", 0.0008, 0.3324, 0.5298], ["N", 0.0, 0.5, 0.5172], ["N", 0.1667, 0.8333, 0.5172], ["N", 0.0, 0.0, 0.5172], ["N", 0.1667, 0.3333, 0.5172], ["N", 0.3333, 0.6667, 0.5172], ["N", 0.3333, 0.1667, 0.5172], ["N", 0.5, 0.5, 0.5172], ["N", 0.6667, 0.8333, 0.5172], ["N", 0.5, 0.0, 0.5172], ["N", 0.6667, 0.3333, 0.5172], ["N", 0.8333, 0.6667, 0.5172], ["N", 0.8333, 0.1667, 0.5172], ["Ga", 0.0, 0.5, 0.4764], ["Ga", 0.1667, 0.8333, 0.4764], ["Ga", 0.0, 0.0, 0.4764], ["Ga", 0.1667, 0.3333, 0.4764], ["Ga", 0.3333, 0.6667, 0.4764], ["Ga", 0.3333, 0.1667, 0.4764], ["Ga", 0.5, 0.5, 0.4764], ["Ga", 0.6667, 0.8333, 0.4764], ["Ga", 0.5, 0.0, 0.4764], ["Ga", 0.6667, 0.3333, 0.4764], ["Ga", 0.8333, 0.6667, 0.4764], ["Ga", 0.8333, 0.1667, 0.4764], ["N", 0.1667, 0.6667, 0.4631], ["N", 0.3333, 1.0, 0.4631], ["N", 0.1667, 0.1667, 0.4631], ["N", 0.3333, 0.5, 0.4631], ["N", 0.5, 0.8333, 0.4631], ["N", 0.5, 0.3333, 0.4631], ["N", 0.6667, 0.6667, 0.4631], ["N", 0.8333, 1.0, 0.4631], ["N", 0.6667, 0.1667, 0.4631], ["N", 0.8333, 0.5, 0.4631], ["N", 0.0, 0.8333, 0.4631], ["N", 1.0, 0.3333, 0.4631], ["Ga", 0.1667, 0.6667, 0.4223], ["Ga", 0.3333, 1.0, 0.4223], ["Ga", 0.1667, 0.1667, 0.4223], ["Ga", 0.3333, 0.5, 0.4223], ["Ga", 0.5, 0.8333, 0.4223], ["Ga", 0.5, 0.3333, 0.4223], ["Ga", 0.6667, 0.6667, 0.4223], ["Ga", 0.8333, 1.0, 0.4223], ["Ga", 0.6667, 0.1667, 0.4223], ["Ga", 0.8333, 0.5, 0.4223], ["Ga", 0.0, 0.8333, 0.4223], ["Ga", 1.0, 0.3333, 0.4223], ["N", 0.0, 0.5, 0.4089], ["N", 0.1667, 0.8333, 0.4089], ["N", 0.0, 0.0, 0.4089], ["N", 0.1667, 0.3333, 0.4089], ["N", 0.3333, 0.6667, 0.4089], ["N", 0.3333, 0.1667, 0.4089], ["N", 0.5, 0.5, 0.4089], ["N", 0.6667, 0.8333, 0.4089], ["N", 0.5, 0.0, 0.4089], ["N", 0.6667, 0.3333, 0.4089], ["N", 0.8333, 0.6667, 0.4089], ["N", 0.8333, 0.1667, 0.4089], ["Ga", 0.0, 0.5, 0.3682], ["Ga", 0.1667, 0.8333, 0.3682], ["Ga", 0.0, 0.0, 0.3682], ["Ga", 0.1667, 0.3333, 0.3682], ["Ga", 0.3333, 0.6667, 0.3682], ["Ga", 0.3333, 0.1667, 0.3682], ["Ga", 0.5, 0.5, 0.3682], ["Ga", 0.6667, 0.8333, 0.3682], ["Ga", 0.5, 0.0, 0.3682], ["Ga", 0.6667, 0.3333, 0.3682], ["Ga", 0.8333, 0.6667, 0.3682], ["Ga", 0.8333, 0.1667, 0.3682], ["N", 0.1667, 0.6667, 0.3548], ["N", 0.3333, 1.0, 0.3548], ["N", 0.1667, 0.1667, 0.3548], ["N", 0.3333, 0.5, 0.3548], ["N", 0.5, 0.8333, 0.3548], ["N", 0.5, 0.3333, 0.3548], ["N", 0.6667, 0.6667, 0.3548], ["N", 0.8333, 1.0, 0.3548], ["N", 0.6667, 0.1667, 0.3548], ["N", 0.8333, 0.5, 0.3548], ["N", 0.0, 0.8333, 0.3548], ["N", 1.0, 0.3333, 0.3548], ["H", 0.3333, 1.0, 0.3336], ["H", 0.1667, 0.1667, 0.3336], ["H", 0.3333, 0.5, 0.3336], ["H", 0.5, 0.8333, 0.3336], ["H", 0.6667, 0.6667, 0.3336], ["H", 0.6667, 0.1667, 0.3336], ["H", 0.8333, 0.5, 0.3336], ["H", 0.0, 0.8333, 0.3336], ["H", 1.0, 0.3333, 0.3336], ["Ga", 0.9987, 0.4982, 0.998], ["Ga", 0.1614, 0.8353, 0.9948], ["Ga", 0.9966, 0.9991, 0.0003], ["Ga", 0.1609, 0.3316, 0.9957], ["Ga", 0.3299, 0.6697, 0.0009], ["Ga", 0.3333, 0.1685, 0.9968], ["Ga", 0.4973, 0.4979, 0.0077], ["Ga", 0.6613, 0.8305, 0.0022], ["Ga", 0.4981, 0.0006, 0.0012], ["Ga", 0.6638, 0.3329, 0.9995], ["Ga", 0.8352, 0.6623, 0.0032], ["Ga", 0.83, 0.1681, 0.0002], ["N", 0.161, 0.6671, 0.0123], ["N", 0.3305, 0.0015, 0.0122], ["N", 0.1657, 0.1687, 0.0115], ["N", 0.3291, 0.499, 0.0122], ["N", 0.4977, 0.8341, 0.0145], ["N", 0.4972, 0.3314, 0.0139], ["N", 0.6658, 0.6648, 0.0144], ["N", 0.8304, 0.9996, 0.0141], ["N", 0.6629, 0.1663, 0.0141], ["N", 0.8327, 0.4942, 0.0146], ["N", 0.9997, 0.8345, 0.0131], ["N", 0.9998, 0.3334, 0.0126], ["Ga", 0.1642, 0.6671, 0.053], ["Ga", 0.3319, 0.9998, 0.0529], ["Ga", 0.1671, 0.1677, 0.0527], ["Ga", 0.3298, 0.4994, 0.0542], ["Ga", 0.4996, 0.8342, 0.0546], ["Ga", 0.4996, 0.3303, 0.0546], ["Ga", 0.6682, 0.6679, 0.0554], ["Ga", 0.8339, 0.0011, 0.0542], ["Ga", 0.6663, 0.1664, 0.0542], ["Ga", 0.8339, 0.4981, 0.0543], ["Ga", 0.0021, 0.8347, 0.0537], ["Ga", 0.0002, 0.3339, 0.0532], ["N", 0.0, 0.5, 0.0675], ["N", 0.1667, 0.8333, 0.0675], ["N", 0.0, 0.0, 0.0675], ["N", 0.1667, 0.3333, 0.0675], ["N", 0.3333, 0.6667, 0.0675], ["N", 0.3333, 0.1667, 0.0675], ["N", 0.5, 0.5, 0.0675], ["N", 0.6667, 0.8333, 0.0675], ["N", 0.5, 0.0, 0.0675], ["N", 0.6667, 0.3333, 0.0675], ["N", 0.8333, 0.6667, 0.0675], ["N", 0.8333, 0.1667, 0.0675], ["Ga", 0.0, 0.5, 0.1082], ["Ga", 0.1667, 0.8333, 0.1082], ["Ga", 0.0, 0.0, 0.1082], ["Ga", 0.1667, 0.3333, 0.1082], ["Ga", 0.3333, 0.6667, 0.1082], ["Ga", 0.3333, 0.1667, 0.1082], ["Ga", 0.5, 0.5, 0.1082], ["Ga", 0.6667, 0.8333, 0.1082], ["Ga", 0.5, 0.0, 0.1082], ["Ga", 0.6667, 0.3333, 0.1082], ["Ga", 0.8333, 0.6667, 0.1082], ["Ga", 0.8333, 0.1667, 0.1082], ["N", 0.1667, 0.6667, 0.1216], ["N", 0.3333, 1.0, 0.1216], ["N", 0.1667, 0.1667, 0.1216], ["N", 0.3333, 0.5, 0.1216], ["N", 0.5, 0.8333, 0.1216], ["N", 0.5, 0.3333, 0.1216], ["N", 0.6667, 0.6667, 0.1216], ["N", 0.8333, 1.0, 0.1216], ["N", 0.6667, 0.1667, 0.1216], ["N", 0.8333, 0.5, 0.1216], ["N", 0.0, 0.8333, 0.1216], ["N", 1.0, 0.3333, 0.1216], ["Ga", 0.1667, 0.6667, 0.1623], ["Ga", 0.3333, 1.0, 0.1623], ["Ga", 0.1667, 0.1667, 0.1623], ["Ga", 0.3333, 0.5, 0.1623], ["Ga", 0.5, 0.8333, 0.1623], ["Ga", 0.5, 0.3333, 0.1623], ["Ga", 0.6667, 0.6667, 0.1623], ["Ga", 0.8333, 1.0, 0.1623], ["Ga", 0.6667, 0.1667, 0.1623], ["Ga", 0.8333, 0.5, 0.1623], ["Ga", 0.0, 0.8333, 0.1623], ["Ga", 1.0, 0.3333, 0.1623], ["N", 0.0, 0.5, 0.1757], ["N", 0.1667, 0.8333, 0.1757], ["N", 0.0, 0.0, 0.1757], ["N", 0.1667, 0.3333, 0.1757], ["N", 0.3333, 0.6667, 0.1757], ["N", 0.3333, 0.1667, 0.1757], ["N", 0.5, 0.5, 0.1757], ["N", 0.6667, 0.8333, 0.1757], ["N", 0.5, 0.0, 0.1757], ["N", 0.6667, 0.3333, 0.1757], ["N", 0.8333, 0.6667, 0.1757], ["N", 0.8333, 0.1667, 0.1757], ["Ga", 0.0, 0.5, 0.2165], ["Ga", 0.1667, 0.8333, 0.2165], ["Ga", 0.0, 0.0, 0.2165], ["Ga", 0.1667, 0.3333, 0.2165], ["Ga", 0.3333, 0.6667, 0.2165], ["Ga", 0.3333, 0.1667, 0.2165], ["Ga", 0.5, 0.5, 0.2165], ["Ga", 0.6667, 0.8333, 0.2165], ["Ga", 0.5, 0.0, 0.2165], ["Ga", 0.6667, 0.3333, 0.2165], ["Ga", 0.8333, 0.6667, 0.2165], ["Ga", 0.8333, 0.1667, 0.2165], ["N", 0.1667, 0.6667, 0.2298], ["N", 0.3333, 1.0, 0.2298], ["N", 0.1667, 0.1667, 0.2298], ["N", 0.3333, 0.5, 0.2298], ["N", 0.5, 0.8333, 0.2298], ["N", 0.5, 0.3333, 0.2298], ["N", 0.6667, 0.6667, 0.2298], ["N", 0.8333, 1.0, 0.2298], ["N", 0.6667, 0.1667, 0.2298], ["N", 0.8333, 0.5, 0.2298], ["N", 0.0, 0.8333, 0.2298], ["N", 1.0, 0.3333, 0.2298], ["H", 0.3333, 1.0, 0.2511], ["H", 0.1667, 0.1667, 0.2511], ["H", 0.3333, 0.5, 0.2511], ["H", 0.5, 0.8333, 0.2511], ["H", 0.6667, 0.6667, 0.2511], ["H", 0.6667, 0.1667, 0.2511], ["H", 0.8333, 0.5, 0.2511], ["H", 0.0, 0.8333, 0.2511], ["H", 1.0, 0.3333, 0.2511], ["N", 0.8108, 0.6686, 0.6282], ["O", 0.3647, 0.389, 0.6699], ["La", 0.0988, 0.9076, 0.7981], ["N", 0.4562, 0.9547, 0.7742], ["O", 0.6656, 0.1779, 0.912], ["O", 0.6962, 0.4374, 0.6812], ["Al", 0.5689, 0.8759, 0.6377], ["O", 0.9153, 0.9912, 0.8517], ["O", 0.7249, 0.7445, 0.8824], ["O", 0.968, 0.9938, 0.9617], ["Al", 0.888, 0.9437, 0.8885], ["N", 0.9061, 0.2573, 0.8529], ["Al", 0.3152, 0.9517, 0.7005], ["O", 0.1337, 0.7912, 0.7639], ["O", 0.5989, 0.6634, 0.8343], ["Al", 0.6724, 0.7149, 0.8005], ["Al", 0.8535, 0.8485, 0.6367], ["O", 0.3168, 0.1557, 0.6236], ["Al", 0.3056, 0.895, 0.7503], ["La", 0.8758, 0.705, 0.8536], ["La", 0.7252, 0.3183, 0.8607], ["La", 0.3266, 0.9598, 0.6384], ["O", 0.978, 0.8583, 0.9017], ["O", 0.4486, 0.4194, 0.7302], ["La", 0.9744, 0.2952, 0.9247], ["N", 0.1442, 0.3416, 0.6263], ["O", 0.2712, 0.5051, 0.7069], ["N", 0.3378, 0.8146, 0.7185], ["La", 0.719, 0.0361, 0.8271], ["Al", 0.3166, 0.3724, 0.7053], ["O", 0.5435, 0.5555, 0.9178], ["La", 0.6881, 0.2253, 0.662], ["N", 0.3959, 0.7292, 0.6276], ["N", 0.1796, 0.8525, 0.9557], ["O", 0.6445, 0.8524, 0.7912], ["N", 0.6155, 0.555, 0.7796], ["La", 0.7628, 0.7173, 0.9315], ["O", 0.8235, 0.5287, 0.9139], ["Al", 0.0139, 0.1788, 0.8614], ["Al", 0.2744, 0.5451, 0.7909], ["N", 0.51, 0.3972, 0.8681], ["O", 0.8503, 0.7439, 0.8045], ["N", 0.8045, 0.1457, 0.961], ["Al", 0.9797, 0.316, 0.6414], ["O", 0.4658, 0.0608, 0.681], ["La", 0.6465, 0.3769, 0.736], ["O", 0.831, 0.0272, 0.7164], ["N", 0.3512, 0.6898, 0.8163], ["N", 0.0866, 0.5321, 0.7396], ["Al", 0.5606, 0.5822, 0.8782], ["Al", 0.3256, 0.3699, 0.8728], ["O", 0.7858, 0.9486, 0.9173], ["Al", 0.4621, 0.7981, 0.7858], ["La", 0.4726, 0.3606, 0.8155], ["La", 0.0277, 0.9578, 0.7198], ["La", 0.5877, 0.4794, 0.6486], ["O", 0.6377, 0.9351, 0.6718], ["Al", 0.8211, 0.4806, 0.9495], ["N", 0.3061, 0.3947, 0.7873], ["Al", 0.4685, 0.709, 0.8448], ["O", 0.1878, 0.2766, 0.8484], ["N", 0.3829, 0.568, 0.8724], ["Al", 0.8103, 0.9896, 0.9536], ["La", 0.9694, 0.665, 0.6669], ["O", 0.9765, 0.4838, 0.9588], ["Al", 0.0083, 0.6438, 0.7432], ["La", 0.609, 0.9921, 0.7248], ["La", 0.1401, 0.5354, 0.8503], ["La", 0.35, 0.9642, 0.857], ["Al", 0.9793, 0.436, 0.7706], ["N", 0.9057, 0.9016, 0.6726], ["O", 0.6274, 0.3273, 0.6242], ["O", 0.5424, 0.2594, 0.7775], ["La", 0.5003, 0.308, 0.9181], ["O", 0.9098, 0.1713, 0.6659], ["O", 0.3455, 0.0745, 0.8969], ["N", 0.5847, 0.1482, 0.8304], ["N", 0.3922, 0.6465, 0.7603], ["La", 0.9832, 0.3062, 0.7129], ["O", 0.1535, 0.3506, 0.9577], ["Al", 0.2741, 0.6311, 0.7305], ["O", 0.3417, 0.7971, 0.9149], ["O", 0.9578, 0.7129, 0.7161], ["La", 0.5739, 0.9323, 0.9032], ["O", 0.0447, 0.0271, 0.7703], ["O", 0.6726, 0.8261, 0.9642], ["O", 0.929, 0.2592, 0.7643], ["O", 0.7025, 0.8557, 0.6219], ["O", 0.32, 0.0719, 0.8137], ["O", 0.1107, 0.5038, 0.9016], ["O", 0.2837, 0.3156, 0.9077], ["O", 0.3457, 0.2021, 0.9594], ["La", 0.0758, 0.2253, 0.7928], ["La", 0.1661, 0.0687, 0.9283], ["Al", 0.484, 0.104, 0.7965], ["O", 0.1265, 0.7761, 0.6224], ["Al", 0.6558, 0.1643, 0.9494], ["N", 0.5428, 0.8913, 0.8582], ["O", 0.8317, 0.6284, 0.9661], ["O", 0.1531, 0.2133, 0.7053], ["O", 0.7234, 0.2256, 0.7145], ["N", 0.662, 0.3249, 0.9603], ["Al", 0.8171, 0.9969, 0.6799], ["Al", 0.3396, 0.8477, 0.95], ["Al", 0.4483, 0.5071, 0.7613], ["O", 0.5013, 0.0024, 0.9604], ["O", 0.0136, 0.1289, 0.8966], ["O", 0.7631, 0.4912, 0.8268], ["O", 0.0926, 0.4659, 0.7995], ["N", 0.1015, 0.7308, 0.8592], ["N", 0.0115, 0.4615, 0.6648], ["Al", 0.7788, 0.5589, 0.7923], ["O", 0.1787, 0.9138, 0.6771], ["N", 0.8643, 0.5129, 0.7664], ["La", 0.1452, 0.1522, 0.6538], ["O", 0.346, 0.7003, 0.9636], ["La", 0.0835, 0.7018, 0.912], ["La", 0.3236, 0.544, 0.9259], ["La", 0.2592, 0.5451, 0.6581], ["O", 0.8417, 0.2591, 0.6179], ["O", 0.5589, 0.0193, 0.6222], ["O", 0.9959, 0.9904, 0.6196], ["O", 0.2849, 0.0216, 0.731]]}, "definitions": "The barrier for holes is the channel's valence edge less the insulator's, and that for electrons is the insulator's conduction edge less the channel's. By our own rule, the glass's valence edge passes over one filled level for every 20 anions, which in oxides usually puts it 0.2 to 0.7 eV under the highest, and with nitrogen can put it further. Its conduction edge passes over up to as many empty levels that are spread over fewer than ten atoms.", "run_times": ["r²SCAN and HSE06 on the channel's crystal (4 atoms): 11 s on 16 vCPUs (Intel Xeon).", "melt, quench and vibrations of the glass with PET-MAD, 6 runs (106 atoms): 1,598 to 2,016 s each on 4 vCPUs (AMD EPYC).", "r²SCAN relaxation of the glass in the DFT code, 6 runs (106 atoms): 234 to 486 s each on 16 vCPUs (AMD EPYC).", "levels of the glass in the DFT code, once with HSE06 and twice with dielectric-dependent PBE0, 6 runs (106 atoms): 245 to 659 s each on 16 vCPUs (AMD EPYC, Intel Xeon).", "melt and quench of the insulator on the channel with PET-MAD, 10 runs (291 atoms): 1,149 to 1,602 s each on 16 vCPUs (AMD EPYC).", "r²SCAN relaxation of the stack in the DFT code, 10 runs (381 atoms): 429 to 1,952 s each on 16 vCPUs (AMD EPYC, Intel Xeon)."]}